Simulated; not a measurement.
{"material": "amorphous Sc₀.₈Ho₀.₂O₁.₀₉N₀.₂₇ on monolayer WSe₂", "family": "amorphous insulators on monolayer channels", "design": {"channel": "WSe2", "host": "Sc", "guest": "Ho", "share": 0.2, "nitrogen": 0.2}, "what": "one cell of amorphous Sc₀.₈Ho₀.₂O₁.₀₉N₀.₂₇", "formula": "Ho9Sc36N13O48", "method": "Quenched from the melt with the learned potential PET-MAD, which also gave the vibrations, and relaxed with its cell in r²SCAN (our DFT code). The gap with vibrations is from one snapshot, so its difference from the gap at rest is noisy. A gap is at Γ. It passes over one filled level for every 20 anions, and up to as many empty ones that are spread over fewer than ten atoms. The optical permittivity is from r²SCAN in VASP.", "check_against_measurements": {"summary": "This method failed its check, against 20 barriers for holes by photoemission on MoS₂ and WS₂ of one or more layers. A change of insulator was 1.31 eV off (root mean square), where 0.5 was allowed and predicting no change gives 1.28. The values were 1.0 eV off, and the worst, one each of TiO₂ and ZnO, 2.5 eV. Three changes of channel on silica were 0.95 eV off, against 0.57. Six conduction edges by internal photoemission were from 0.4 eV too low to 1.4 eV too high. These figures are from before hydrogen was tethered to the anions in the melt. The channel's gap, which the barrier for electrons subtracts, is unchecked, as are the density, the permittivity and the bonds.", "properties": {}}, "known_limit": "Where our DFT code holds a lanthanide's 4f shell in the core, it uses pslibrary's PAW files with an added f projector. That projector was set by agreement with VASP, so a repeat in VASP isn't wholly independent.", "caveats": ["The learned potential treated Ho as Y. DFT has Ho with its 4f shell in the core, so the edges leave out any 4f levels.", "By our own rule, a cell is partly crystallised if its cations' strongest Bragg peak is over half a perfect crystal's. Glassy ones have 0.15 to 0.4 of it, and some lie between.", "The hybrid's gaps of these glasses can miss those of real films by about 2 eV either way. Silica's is 9.9 eV against a measured 8.9 (Afanas'ev and Stesmans, 2000)."], "quench_ps": 13.8, "partly_crystallised": false, "gap_ev": {"r2scan": 3.252, "hse06": 4.102, "dielectric_dependent_pbe0": 4.57, "dielectric_dependent_pbe0_with_vibrations": 4.414}, "cations": {"Ho": {"anions_around": 6.222, "median_bond_angstrom": 2.284}, "Sc": {"anions_around": 5.306, "median_bond_angstrom": 2.108}}, "largest_force_left_ev_angstrom": 0.031, "structure_from_learned_potential": {"lattice_angstrom": [[11.249, 0.0, 0.0], [0.0, 11.249, 0.0], [0.0, 0.0, 11.249]], "sites_fractional": [["Ho", 0.7288, 0.3889, 0.2716], ["O", 0.8846, 0.7648, 0.0217], ["O", 0.1879, 0.7611, 0.4746], ["Ho", 0.0292, 0.1111, 0.1935], ["Sc", 0.2246, 0.6291, 0.3484], ["O", 0.1795, 0.4996, 0.7172], ["O", 0.3429, 0.2977, 0.0297], ["Sc", 0.5806, 0.0732, 0.8432], ["O", 0.6724, 0.6082, 0.8409], ["O", 0.0824, 0.5409, 0.4128], ["O", 0.3462, 0.3003, 0.7177], ["O", 0.9631, 0.512, 0.1814], ["O", 0.0496, 0.9514, 0.5917], ["N", 0.6812, 0.9598, 0.9473], ["Sc", 0.5955, 0.7809, 0.3954], ["Ho", 0.8976, 0.6454, 0.8502], ["Sc", 0.2829, 0.9174, 0.5104], ["O", 0.6135, 0.4068, 0.4456], ["Ho", 0.064, 0.6411, 0.5928], ["Sc", 0.556, 0.9154, 0.0819], ["O", 0.1591, 0.1137, 0.7604], ["Ho", 0.744, 0.5117, 0.5556], ["Sc", 0.4907, 0.5967, 0.8964], ["Sc", 0.0342, 0.6709, 0.111], ["O", 0.3834, 0.9504, 0.1203], ["O", 0.9513, 0.2317, 0.052], ["O", 0.5235, 0.5426, 0.0734], ["Sc", 0.2676, 0.394, 0.5872], ["N", 0.0584, 0.5775, 0.9562], ["O", 0.6997, 0.3578, 0.0624], ["O", 0.9172, 0.5271, 0.6706], ["O", 0.3168, 0.5506, 0.9502], ["Sc", 0.0298, 0.1377, 0.6231], ["Sc", 0.3013, 0.3841, 0.8757], ["O", 0.8629, 0.4287, 0.4156], ["Sc", 0.862, 0.9196, 0.9312], ["O", 0.6934, 0.9158, 0.4874], ["N", 0.5077, 0.7705, 0.9743], ["O", 0.2286, 0.8268, 0.9154], ["Sc", 0.2566, 0.3291, 0.1908], ["Ho", 0.7556, 0.1604, 0.0571], ["O", 0.9463, 0.2461, 0.7423], ["Ho", 0.0401, 0.8715, 0.3944], ["Sc", 0.7761, 0.2029, 0.6944], ["Sc", 0.91, 0.6071, 0.3337], ["Sc", 0.1169, 0.9099, 0.7639], ["O", 0.4025, 0.0592, 0.8777], ["Sc", 0.8375, 0.8667, 0.19], ["N", 0.2108, 0.7221, 0.1783], ["O", 0.7334, 0.1886, 0.2604], ["Sc", 0.3877, 0.8571, 0.8348], ["Sc", 0.5411, 0.2756, 0.5499], ["Sc", 0.7654, 0.0734, 0.4085], ["O", 0.6056, 0.6539, 0.5334], ["Sc", 0.5181, 0.3631, 0.0599], ["O", 0.1235, 0.3319, 0.9082], ["O", 0.6899, 0.3591, 0.664], ["O", 0.4034, 0.6886, 0.7571], ["O", 0.1808, 0.0107, 0.3759], ["O", 0.9129, 0.7318, 0.4996], ["N", 0.8485, 0.0995, 0.5667], ["O", 0.5473, 0.9121, 0.7378], ["N", 0.1649, 0.0646, 0.053], ["N", 0.306, 0.49, 0.2484], ["N", 0.0558, 0.7415, 0.7573], ["O", 0.3861, 0.3216, 0.4654], ["N", 0.9615, 0.7572, 0.2568], ["O", 0.808, 0.8163, 0.7805], ["O", 0.5834, 0.1334, 0.4376], ["Sc", 0.3533, 0.613, 0.1259], ["N", 0.4489, 0.8456, 0.4869], ["Sc", 0.4523, 0.4743, 0.3653], ["Sc", 0.6215, 0.6623, 0.1657], ["Sc", 0.6427, 0.8028, 0.8442], ["O", 0.8845, 0.4392, 0.8912], ["Sc", 0.5309, 0.1778, 0.2679], ["Sc", 0.4374, 0.6862, 0.5815], ["O", 0.4907, 0.6509, 0.2859], ["O", 0.9036, 0.9943, 0.3214], ["O", 0.5313, 0.3519, 0.2408], ["O", 0.9748, 0.0087, 0.8329], ["O", 0.3592, 0.0841, 0.541], ["O", 0.7124, 0.2005, 0.866], ["O", 0.7352, 0.5895, 0.2807], ["Sc", 0.1849, 0.648, 0.855], ["Sc", 0.0635, 0.1524, 0.9156], ["O", 0.5014, 0.4084, 0.8818], ["N", 0.1312, 0.2766, 0.5378], ["Sc", 0.2478, 0.1757, 0.4072], ["N", 0.6543, 0.8399, 0.2181], ["Sc", 0.3485, 0.1123, 0.0555], ["O", 0.8847, 0.0085, 0.0867], ["Sc", 0.5399, 0.9914, 0.5613], ["Sc", 0.9918, 0.4156, 0.0306], ["Sc", 0.0193, 0.4055, 0.7666], ["Ho", 0.6982, 0.407, 0.861], ["N", 0.1165, 0.266, 0.2832], ["O", 0.5788, 0.1396, 0.6732], ["O", 0.3423, 0.557, 0.4969], ["O", 0.2889, 0.9202, 0.6945], ["Ho", 0.8568, 0.8898, 0.6115], ["Sc", 0.0357, 0.3667, 0.4065], ["O", 0.3507, 0.1815, 0.2482], ["Sc", 0.2279, 0.8833, 0.0867], ["Sc", 0.3244, 0.1165, 0.7167], ["O", 0.5463, 0.1376, 0.0887]]}, "structure_after_r2scan": {"lattice_angstrom": [[11.329, 0.044, -0.335], [0.044, 11.18, 0.041], [-0.335, 0.041, 11.167]], "sites_fractional": [["Ho", 0.7223, 0.3879, 0.2714], ["O", 0.8855, 0.7643, 0.0199], ["O", 0.1853, 0.7607, 0.4796], ["Ho", 0.0406, 0.1025, 0.1913], ["Sc", 0.2217, 0.6292, 0.3535], ["O", 0.1753, 0.5004, 0.7222], ["O", 0.344, 0.2979, 0.0245], ["Sc", 0.5804, 0.0763, 0.8454], ["O", 0.672, 0.6084, 0.8524], ["O", 0.0888, 0.5374, 0.4246], ["O", 0.334, 0.3002, 0.7198], ["O", 0.9695, 0.5103, 0.1893], ["O", 0.0466, 0.9563, 0.589], ["N", 0.6844, 0.9615, 0.9546], ["Sc", 0.5968, 0.7786, 0.3968], ["Ho", 0.8904, 0.6458, 0.8501], ["Sc", 0.2861, 0.9144, 0.506], ["O", 0.6187, 0.4005, 0.4413], ["Ho", 0.0613, 0.6426, 0.5973], ["Sc", 0.558, 0.9211, 0.0837], ["O", 0.1552, 0.113, 0.7616], ["Ho", 0.7495, 0.5046, 0.552], ["Sc", 0.4904, 0.5967, 0.9013], ["Sc", 0.0321, 0.6698, 0.1148], ["O", 0.3876, 0.9527, 0.1211], ["O", 0.9494, 0.228, 0.0497], ["O", 0.5215, 0.5376, 0.0776], ["Sc", 0.2637, 0.3958, 0.5812], ["N", 0.0545, 0.5746, 0.9579], ["O", 0.701, 0.3563, 0.0652], ["O", 0.9149, 0.5341, 0.6731], ["O", 0.3163, 0.5556, 0.9498], ["Sc", 0.0274, 0.1426, 0.6159], ["Sc", 0.2943, 0.3902, 0.8712], ["O", 0.8657, 0.4268, 0.4136], ["Sc", 0.8638, 0.921, 0.9286], ["O", 0.6943, 0.9112, 0.4962], ["N", 0.514, 0.77, 0.9828], ["O", 0.2325, 0.8288, 0.9125], ["Sc", 0.2624, 0.3292, 0.1839], ["Ho", 0.7595, 0.1585, 0.0626], ["O", 0.9527, 0.2511, 0.742], ["Ho", 0.0354, 0.875, 0.4013], ["Sc", 0.7817, 0.1999, 0.702], ["Sc", 0.908, 0.6087, 0.3358], ["Sc", 0.1172, 0.9156, 0.7652], ["O", 0.4022, 0.0593, 0.8739], ["Sc", 0.8377, 0.8674, 0.1871], ["N", 0.2104, 0.722, 0.1769], ["O", 0.7287, 0.1876, 0.2616], ["Sc", 0.3879, 0.8585, 0.8321], ["Sc", 0.5486, 0.2708, 0.5454], ["Sc", 0.7618, 0.0658, 0.4072], ["O", 0.6098, 0.6449, 0.5313], ["Sc", 0.5198, 0.357, 0.055], ["O", 0.1218, 0.3337, 0.9177], ["O", 0.6953, 0.359, 0.6667], ["O", 0.4131, 0.6928, 0.7567], ["O", 0.1745, 0.0111, 0.3654], ["O", 0.9133, 0.7343, 0.4978], ["N", 0.8455, 0.102, 0.5674], ["O", 0.5433, 0.915, 0.7426], ["N", 0.1646, 0.0618, 0.0467], ["N", 0.3044, 0.4904, 0.2514], ["N", 0.044, 0.7492, 0.7585], ["O", 0.3881, 0.3231, 0.4695], ["N", 0.9648, 0.7567, 0.2587], ["O", 0.799, 0.8173, 0.7806], ["O", 0.5812, 0.1275, 0.4351], ["Sc", 0.3536, 0.6133, 0.132], ["N", 0.4505, 0.8418, 0.4865], ["Sc", 0.4538, 0.4753, 0.3677], ["Sc", 0.6163, 0.6671, 0.1616], ["Sc", 0.6415, 0.8022, 0.8511], ["O", 0.8805, 0.4396, 0.8944], ["Sc", 0.5312, 0.1739, 0.2624], ["Sc", 0.4476, 0.6831, 0.5834], ["O", 0.4912, 0.6518, 0.2824], ["O", 0.8991, 0.9938, 0.3203], ["O", 0.5261, 0.3494, 0.2379], ["O", 0.9652, 0.0104, 0.8217], ["O", 0.36, 0.0816, 0.5391], ["O", 0.7156, 0.2015, 0.871], ["O", 0.7359, 0.5888, 0.2762], ["Sc", 0.1764, 0.6522, 0.8644], ["Sc", 0.056, 0.1563, 0.9101], ["O", 0.4993, 0.4103, 0.8781], ["N", 0.1343, 0.2713, 0.5245], ["Sc", 0.2512, 0.1753, 0.402], ["N", 0.6574, 0.8442, 0.2239], ["Sc", 0.346, 0.1126, 0.0465], ["O", 0.8934, 0.0073, 0.0856], ["Sc", 0.5441, 0.9888, 0.5638], ["Sc", 0.9913, 0.4101, 0.0394], ["Sc", 0.016, 0.4138, 0.7768], ["Ho", 0.6955, 0.4066, 0.8639], ["N", 0.1202, 0.2701, 0.2663], ["O", 0.5868, 0.1388, 0.673], ["O", 0.3474, 0.5581, 0.4967], ["O", 0.2833, 0.9215, 0.6907], ["Ho", 0.8635, 0.8882, 0.6192], ["Sc", 0.0379, 0.3683, 0.3891], ["O", 0.3519, 0.1784, 0.2458], ["Sc", 0.233, 0.883, 0.0868], ["Sc", 0.3167, 0.1175, 0.7124], ["O", 0.5453, 0.1412, 0.0805]]}, "run_times": ["r²SCAN and HSE06 on the channel in our DFT code, 2 runs (3 to 12 atoms): 24 to 45 s each on 16 vCPUs (AMD EPYC, Intel Xeon).", "melt, quench and vibrations of the glass with PET-MAD, 6 runs (106 atoms): 2,029 to 2,406 s each on 4 vCPUs (AMD EPYC).", "r²SCAN relaxation of the glass in our DFT code, 6 runs (106 atoms): 216 to 1,196 s each on 16 vCPUs (AMD EPYC, Intel Xeon).", "levels of the glass in our DFT code, once with HSE06 and twice with dielectric-dependent PBE0, 6 runs (106 atoms): 260 to 444 s each on 16 vCPUs (AMD EPYC).", "melt and quench of the film with PET-MAD, 16 runs (139 atoms): 805 to 3,148 s each on 4 vCPUs (AMD EPYC, Intel Xeon).", "relaxation of the sheet on the film with PET-MAD and D3, 16 runs (175 atoms): 411 to 931 s each on 4 vCPUs (AMD EPYC).", "r²SCAN+rVV10 relaxation of the stack in our DFT code, 16 runs (175 atoms): 119 to 485 s each on 16 vCPUs (AMD EPYC, Intel Xeon)."]}